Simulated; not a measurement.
{"formula": "ZnGa2GeN4", "space_group": "I-42m", "property": "infrared spectrum", "method": {"name": "r²SCAN, from the harmonic vibrations at Γ and the Born charges", "program": "dft", "known_error": "In our tests of r²SCAN on 200 measured infrared and Raman lines of 41 crystals, half of the frequencies were within 1.6% and nine in ten within 7%, soft ones worst, but no intensity was compared with a measurement."}, "notes": ["By symmetry, the optical modes are 2A1 + 2B1, seen in Raman spectra alone; 4B2 + 6E, seen in both Raman and infrared spectra; and A2, seen in neither.", "The lines are at their harmonic, transverse frequencies. Stability away from Γ wasn't calculated. Only some are described one by one, mostly the strongest. Intensities are areas, averaged over directions and for a mole of the formula as it's written. A relative one has the largest as 100, and is null where symmetry forbids the line. Brackets give the direction of the field that is absorbed. Only the main shares of the kinetic energy are given. A line with no motion named may still stretch bonds.", "The remaining notes are on the crystal's structure and ground state.", "The gap in r²SCAN is typically 20 to 30% too narrow, by our tests."], "structure": {"cell": {"a": 4.524, "c": 8.867}, "sites": [["Zn", "2a", 0, 0, 0], ["Ga", "4d", 0, 0.5, 0.25], ["Ge", "2b", 0, 0, 0.5], ["N", "8i", 0.234, 0.234, 0.3748]], "relaxed_in": "r²SCAN", "starting_structure": "a calculated one from the Alexandria database"}, "values": {"infrared_active_lines": 10, "strongest_line_cm-1": 581, "its_intensity_km_per_mol": 2420, "total_intensity_km_per_mol": 7047, "highest_polar_longitudinal_frequency_cm-1": 785, "lines": [{"frequency_cm-1": 181, "symmetry": "E (⊥ c)", "relative_intensity": 0, "raman_active": true, "kinetic_energy": "Zn 54%, Ga 37%"}, {"frequency_cm-1": 294, "symmetry": "E (⊥ c)", "relative_intensity": 3, "raman_active": true, "kinetic_energy": "Ga 54%, Ge 26%, Zn 16%"}, {"frequency_cm-1": 512, "symmetry": "B2 (∥ c)", "relative_intensity": 75, "raman_active": true, "kinetic_energy": "N 86%"}, {"frequency_cm-1": 517, "symmetry": "E (⊥ c)", "relative_intensity": 72, "raman_active": true, "kinetic_energy": "N 88%"}, {"frequency_cm-1": 581, "symmetry": "E (⊥ c)", "relative_intensity": 100, "raman_active": true, "kinetic_energy": "N 88%", "motion": "stretches Ga–N"}, {"frequency_cm-1": 691, "symmetry": "E (⊥ c)", "relative_intensity": 17, "raman_active": true, "kinetic_energy": "N 93%", "motion": "stretches Ge–N"}, {"frequency_cm-1": 710, "symmetry": "B2 (∥ c)", "relative_intensity": 23, "raman_active": true, "kinetic_energy": "N 93%", "motion": "stretches Ge–N"}, {"frequency_cm-1": 734, "symmetry": "A1", "relative_intensity": null, "raman_active": true, "kinetic_energy": "N 100%", "motion": "stretches Ge–N"}], "all_absorbing_lines_cm-1": [181, 186, 243, 294, 353, 512, 517, 581, 691, 710], "their_relative_intensities": [0, 0, 1, 3, 0, 75, 72, 100, 17, 23]}, "ground_state": {"method": "r²SCAN", "program": "dft", "energy_above_hull_meV_per_atom": 6, "magnetic_order": "none"}, "notes_on_the_results": {"notes": ["The Born charges, as means over directions and each element's atoms, are 1.94 for Zn, 2.73 for Ga, 3.14 for Ge and −2.64 for N."]}, "run_times": {"this_property": ["r²SCAN DFPT Γ-point phonons, permittivity and Born charges with their ground state (8 atoms, 147 k-points, 320-point k-mesh for the field's response in a reduced basis): 1.8 min on 16 vCPUs (AMD EPYC)."]}}